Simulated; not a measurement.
{"formula": "C4H6N8S2", "space_group": "P2_1/c", "property": "point defect", "of": {"defect": "N vacancy", "site_is_one_of": [["N", "4e", 0.0027, 0.5654, 0.3876], ["N", "4e", 0.0097, 0.1541, 0.7306], ["N", "4e", 0.0691, 0.7152, 0.494], ["N", "4e", 0.146, 0.699, 0.1955], ["N", "4e", 0.1536, 0.6257, 0.4405], ["N", "4e", 0.1696, 0.225, 0.7815], ["N", "4e", 0.1806, 0.6995, 0.7569], ["N", "4e", 0.188, 0.117, 0.0947]]}, "method": {"name": "DD-RSH-CAM supercell at one k-point, with the atoms held where r²SCAN+rVV10 left them after a search in PBEsol, and corrected for its size", "program": "VASP 6.6.1, with our DFT code for the band gap and the permittivities, and pydefect 0.10.1 for the correction", "known_error": "Seven anion vacancies' levels were 0.2 eV from measured ones on average."}, "notes": ["The remaining notes are on the crystal's structure and ground state.", "In a crystal of molecules, the gap in r²SCAN+rVV10 was typically 35 to 45% narrower than by G₀W₀ in our tests."], "caution": "Some of these results are doubtful; see the notes after them.", "structure": {"cell": {"a": 6.236, "b": 8.211, "c": 17.214, "beta": 99.94}, "sites": [["C", "4e", 0.07, 0.1833, 0.3277], ["C", "4e", 0.1444, 0.2085, 0.0291], ["C", "4e", 0.3225, 0.6194, 0.1656], ["C", "4e", 0.3964, 0.066, 0.1387], ["H", "4e", 0.2846, 0.6222, 0.1014], ["H", "4e", 0.3669, 0.0138, 0.1939], ["H", "4e", 0.3371, 0.4939, 0.1867], ["H", "4e", 0.4703, 0.5238, 0.6048], ["H", "4e", 0.4708, 0.6869, 0.1872], ["H", "4e", 0.4957, 0.671, 0.3499], ["N", "4e", 0.0027, 0.5654, 0.3876], ["N", "4e", 0.0097, 0.1541, 0.7306], ["N", "4e", 0.0691, 0.7152, 0.494], ["N", "4e", 0.146, 0.699, 0.1955], ["N", "4e", 0.1536, 0.6257, 0.4405], ["N", "4e", 0.1696, 0.225, 0.7815], ["N", "4e", 0.1806, 0.6995, 0.7569], ["N", "4e", 0.188, 0.117, 0.0947], ["S", "4e", 0.1821, 0.0514, 0.4037], ["S", "4e", 0.3509, 0.2102, 0.4842]], "relaxed_in": "r²SCAN+rVV10", "starting_structure": "a measured one from the Crystallography Open Database"}, "values": {"host_band_gap_eV": 6.38, "stable_charges": [1, 0, -1], "further_charges_may_be_stable": true, "transition_levels": [{"charges": "+1/0", "above_valence_band_eV": 0.2, "below_conduction_band_eV": 6.18}, {"charges": "0/-1", "above_valence_band_eV": 5.12, "below_conduction_band_eV": 1.26}]}, "ground_state": {"method": "r²SCAN+rVV10", "program": "our DFT code", "energy_above_hull_meV_per_atom": 337, "magnetic_order": "none"}, "notes_on_the_results": {"notes": ["Charges from +3 to −1 were calculated, in a supercell of 160 atoms whose images lie 10.3 Å apart. There, at one mean-value k-point, away from Γ, VASP relaxed 16 defect structures with PBEsol, and then, with r²SCAN+rVV10, the best at each charge that the defect held. A relaxation stops, often at its first step in the second functional, once it is predicted to gain under 4 meV more in the first or 8 meV in the second, and that gain is counted. One that runs out of steps may have up to 50 meV left. The size correction (after Kumagai and Oba) uses a static permittivity of 3.2 to 4.1 by axis. Of the eight sites that N has, only three were calculated.", "VASP then ran DD-RSH-CAM on three of the defect's structures and on the perfect cell, with the atoms held. Those are the states that were stable in r²SCAN or might become so, and the hybrid hasn't tested any other charge. The valence-band top is the perfect cell's highest level, moved by r²SCAN's step from its k-point to the true top, and the gap of 6.4 eV is DD-RSH-CAM's by our DFT code. DD-RSH-CAM's share of exact exchange falls from 100% at short range to 34% at long range, which is the inverse of the crystal's electronic permittivity, and is half way between at 0.4 Å.", "As the Fermi level rises through the gap, the defect's charge seems to go from +1 to 0, then −1. (+1/0) lies 0.20 eV above the valence-band top and 6.18 eV below the conduction-band bottom. (0/−1) lies 5.12 eV above the valence-band top and 1.26 eV below the conduction-band bottom.", "Counting from the valence-band top, the study from r²SCAN+rVV10's energies, in HSE06's gap of 4.6 eV, has (0/−1) at 3.92 eV. That puts (0/−1) 0.64 eV below HSE06's conduction-band bottom.", "At a charge of +1, one N atom nearby moves 1.3 Å, into the empty site (so that the vacancy is then on that atom's site), and then has 1 N at 1.27 Å and 1 C at 1.50 Å, while one other N atom moves 0.8 Å towards the site. At a charge of 0, with one unpaired electron and 69% of the atoms' spin on one C and one N, one N atom nearby moves 1.1 Å, and then has 1 N at 1.11 Å, while 2 other N atoms move 0.6 Å. At a charge of −1, one N atom nearby moves 1.2 Å, and then has 1 N at 1.12 Å, while one other N atom moves 0.7 Å away from the site.", "At a charge of 0, DD-RSH-CAM leaves a force of 3.2 eV/Å, net of any in the perfect cell, on an atom, so that state might gain up to some tenths of an eV by relaxing.", "It didn't settle on every site, so a lower one may have been missed.", "At a charge of +1 the vacancy has moved from the site that is named to a neighbouring one, which may be of another kind. Only the nearest neighbours are listed, so longer bonds may be left out.", "The study in r²SCAN has these doubts, which the hybrid hasn't tested. A separate search, for the crystal's doping limits, found this defect lower, with a formation energy at the valence-band top of 12.74 eV at a charge of −3, though perhaps on another site. So a stable charge or a level may be missing or wrong here.", "In the study in r²SCAN, the last hole at a charge of +1 is bound hardly more deeply, if at all, than one that traps itself in the perfect crystal, which gains 0.33 eV with its self-interaction avoided. So it may belong or pass to the host, and that charge may not be stable. In the study in r²SCAN, the last electron at a charge of −1 is bound hardly more deeply, if at all, than one that traps itself in the perfect crystal, which gains 1.28 eV with its self-interaction avoided. So it may belong or pass to the host, and that charge may not be stable.", "The remaining notes are on the crystal's structure and ground state.", "Its volume ends 7% smaller and its cell's c ends 7% shorter than in the measured structure from which it began. The calculation leaves out thermal and zero-point expansion."]}, "run_times": {"this_property": ["Our DFT code, r²SCAN DFPT permittivity and Born charges with their ground state (80 atoms, 12 k-points, further k-points of its own for the field's response): 75 s on 16 vCPUs (Intel Xeon).", "Our DFT code, RPA@r²SCAN dielectric matrix at one q-point with its ground state (80 atoms, 2 k-points, 3,622 empty bands, 100 eV screening cutoff): 11 min on 16 vCPUs (Intel Xeon).", "Our DFT code, DD-RSH-CAM single point (80 atoms, 9 k-points): 3.7 min on 32 vCPUs (Intel Xeon).", "Our DFT code, DD-RSH-CAM's screened stand-in single point with band energies (80 atoms, 9 k-points, bands at 1 k-point): 5.3 min on 32 vCPUs (Intel Xeon).", "Our DFT code, r²SCAN single point, 2 runs (80 atoms): 14 s (12 k-points) and 18 s (48 k-points) on 16 vCPUs (Intel Xeon).", "Our DFT code, r²SCAN single point with band energies, 3 runs (80 atoms): from 14 s (12 k-points, bands at 13 k-points) to 39 s (12 k-points, bands at 57 k-points) on 16 vCPUs (Intel Xeon), summing to 77 s.", "Our DFT code, HSE06 single point with band energies (80 atoms, 9 k-points, bands at 1 k-point): 3.0 min on 32 vCPUs (Intel Xeon).", "Our DFT code, r²SCAN DFPT Γ-point phonons, permittivity and Born charges with their ground state (80 atoms, 12 k-points, further k-points of its own for the field's response): 11 min on 16 vCPUs (Intel Xeon).", "pydefect, finite-size charge corrections, 15 runs: 2 to 5 s each on 4 vCPUs, summing to 52 s.", "Its runs, timed or not, include those on the perfect crystal, and the semilocal search for the defect's structures."]}}